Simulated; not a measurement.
{"formula": "TiFeRhAl", "space_group": "F-43m", "property": "Raman spectrum", "method": {"name": "harmonic modes at Γ, from force constants, Born charges and Raman tensors by perturbation theory in r²SCAN, with Placzek's formula for a powder's areas at 532 nm and 300 K, off resonance", "program": "The DFT code, with our own scripts for the modes, their symmetries and their areas", "known_error": "In our tests on 40 insulators, half of 110 measured Raman lines were met within 1.4%, and nine in ten within 7%."}, "notes": ["Strongest means of largest area. Widths aren't calculated, and a narrow line may stand taller.", "Stability away from Γ wasn't calculated.", "The remaining notes are on the crystal's structure and ground state.", "In an intermetallic compound, boride, carbide or silicide of a transition metal, the gap in r²SCAN can be too wide as well as too narrow."], "caution": "Some of these results are doubtful; see the notes after them.", "values": {"lines_allowed_by_symmetry": 3, "strongest_line_cm-1": null, "strongest_line_percent_of_area": null, "strongest_line_efficiency_1e-9_per_cm_per_sr": null, "total_efficiency_1e-9_per_cm_per_sr": null, "lines": [{"frequency_cm-1": 262, "symmetry": "T2", "area_percent_of_strongest": null, "kinetic_energy_and_motion": "Rh 52%, Fe 36%"}, {"frequency_cm-1": 273, "symmetry": "T2", "area_percent_of_strongest": null, "kinetic_energy_and_motion": "Ti 61%, Fe 36%"}, {"frequency_cm-1": 340, "symmetry": "T2", "area_percent_of_strongest": null, "kinetic_energy_and_motion": "Al 86%"}], "optical_modes_by_where_symmetry_allows_them": {"Raman and infrared": "3T2"}, "mean_electronic_permittivity": 35.82}, "structure": {"cell": {"a": 5.924}, "sites": [["Ti", "4a", 0, 0, 0], ["Fe", "4c", 0.25, 0.25, 0.25], ["Rh", "4d", 0.75, 0.75, 0.75], ["Al", "4b", 0.5, 0.5, 0.5]], "relaxed_in": "r²SCAN", "starting_structure": "a calculated one from the Open Quantum Materials Database"}, "ground_state": {"method": "r²SCAN", "program": "dft", "energy_above_hull_meV_per_atom": 0, "magnetic_order": "none"}, "notes_on_the_results": {"notes": ["In r²SCAN the least direct gap is only 0.40 eV, under our limit of 0.7 eV, below which a response of third order depends strongly on the gap, and may not be converged. So the lines' areas are unsettled, and nothing that rests on them counts as a value.", "By the unsettled areas, the line of largest area, at 262 cm⁻¹ and of symmetry T2, has an efficiency of 10833 × 10⁻⁹ per cm and steradian, and 86% of the area of all the transverse lines. Together, they have 12613 × 10⁻⁹ per cm and steradian.", "With a least direct gap of only 0.40 eV in r²SCAN, the Raman strengths are rough, and in our test a gap of 1.2 eV gave ZnO the wrong strongest line. They grow fast as a gap narrows, so any error in the gap shows in them, and a laser of 2.33 eV that is near the real gap, or above it, gives other strengths, by resonance.", "Polar modes are given at their transverse frequencies, with only the Raman area that is scattered within about 15 cm⁻¹ of those. Their longitudinal and oblique waves scatter at other frequencies, up to 359 cm⁻¹, and are left out of the lines, the total and the shares."]}, "run_times": {"this_property": ["r²SCAN DFPT Γ-point phonons, permittivity and Born charges with their ground state (4 atoms, 9×9×9 k-mesh, 14×14×14 k-mesh for the density and further k-points of its own for the field's response): 73 s on 4 vCPUs (AMD EPYC).", "r²SCAN DFPT Raman tensors and χ⁽²⁾ with their ground state (4 atoms, 6×6×6 k-mesh, 16×16×16 k-mesh for the density and further k-points of its own for the field's response): 1.8 min on 16 vCPUs (AMD EPYC).", "Together these used 33 vCPU-minutes."]}}